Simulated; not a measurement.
{"formula": "Ca3Ni7B2", "space_group": "R-3m", "property": "surface energy and work function", "of": {"face": "(0 1 -1 2)", "terminations": ["half a plane of Ni, with CaNi at 0.49 Å beneath it as cut", "half a plane of Ni, with Ca at 0.69 Å beneath it as cut"]}, "method": {"name": "r²SCAN on a slab", "program": "dft", "known_error": "In our r²SCAN tests, work functions were 0.2 eV too low on average and up to 0.7 (37 faces of 16 crystals), and five elements' mean surface energies within 21% of measurement; compounds' are untested."}, "notes": ["The slab has no spin, so any moment that Ni would take up at the face is left out.", "The surface stress is rough: in our test on one face of a metal, it went from 0.8 to 1.9 N/m with the mesh and the thickness.", "The cut leaves half of one plane on each side, and a face that ends in a whole plane can have very different values.", "The cut breaks 34.7 Ca–Ni (2.89 to 3.06 Å), 18.0 Ni–Ni (2.48 to 2.73 Å), 7.7 Ca–B (2.95 Å), 5.1 Ca–Ca (3.06 to 3.08 Å) and 5.1 Ni–B (1.99 to 2.02 Å) bonds per nm², for the two new faces together.", "The slab's two sides differ, so its energy and stress are their means, and any pair of numbers is in the order of the terminations.", "The slab is bare and stoichiometric. A learned potential (PET-OMat) chose its cut and starting positions, from which r²SCAN relaxed it, with its middle held. A reconstruction may have been missed, and no other thickness was tried."], "structure": {"cell": {"a": 5.101, "c": 21.094}, "sites": [["Ca", "3a", 0, 0, 0], ["Ca", "6c", 0, 0, 0.1451], ["Ni", "3b", 0, 0, 0.5], ["Ni", "18h", 0.1624, 0.8376, 0.3979], ["B", "6c", 0, 0, 0.3304]], "relaxed_in": "r²SCAN", "starting_structure": "a measured one from the Crystallography Open Database", "slab": {"atoms": 72, "thickness_A": 12.2, "surface_cell": {"a": 7.62, "b": 10.2, "gamma": 90.0}}}, "values": {"mean_surface_energy_J_per_m2": 1.69, "work_function_eV": [3.29, 3.33], "mean_tensile_surface_stress_averaged_over_directions_N_per_m": 1.4, "outer_atoms_move_out_from_slab_middle_A": [{"Ni": -0.17}, {"Ni": -0.23}]}, "ground_state": {"method": "r²SCAN", "program": "dft", "energy_above_hull_meV_per_atom": 0, "magnetic_order": "none"}, "notes_on_the_results": {"notes": ["Another cut of this face gives 1.69 J/m², as the mean of its two sides.", "Another cut of this face gives 1.68 J/m², as the mean of its two sides."]}, "run_times": {"this_property": ["The learned potential PET-OMat, first guess at the structure, which DFT may not use (12 atoms): 11 s on 4 vCPUs (Intel Xeon).", "The learned potential PET-OMat, screening and relaxations of candidate slabs, 3 runs (at most 112 atoms): from 48 s (1 face) to 5.6 min (13 faces) on 16 vCPUs, summing to 7.2 min.", "r²SCAN relaxation in a fixed cell, 7 runs (cell with vacuum): from 23 s (24 atoms, 64 k-points, 4 steps) to 4.1 min (72 atoms, 20 k-points, 6 steps) on 16 vCPUs (AMD EPYC), summing to 14 min.", "r²SCAN single point, 13 runs: from 22 s (24 atoms, 121 k-points, cell with vacuum) to 4.7 min (72 atoms, 48 k-points, cell with vacuum) on 16 vCPUs, summing to 25 min.", "Together these used 12 vCPU-hours.", "These runs were for 7 cuts of its faces together."]}}